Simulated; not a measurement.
{"formula": "K2SrNpCl8", "space_group": "P2/m", "property": "refractive index and optical absorption", "method": {"name": "r²SCAN+rVV10 by independent particles, moved to HSE06's gap, without excitons, local fields, phonons or spin–orbit coupling", "program": "dft", "known_error": "We have no test on magnets, and in our tests on 54 other crystals with direct gaps over 1.2 eV, it missed the refractive index measured below the gap by 3% on average."}, "notes": ["Spin–orbit coupling, which is left out, splits a partly filled f shell, and may change the gap and this spectrum markedly.", "The onsets share the error of HSE06's gap. We have no test on such magnets, and in our tests on four magnetic dioxides of actinides HSE06 missed the measured gap by 0.3 eV on average.", "Coordinates of k are in the reciprocal axes of the conventional cell.", "The remaining notes are on the crystal's structure and ground state.", "A partly filled 5f shell has several states in r²SCAN, and a calculation can end in one that is up to 0.1 eV per atom above the lowest, with another gap and another ranking of the magnetic orders.", "The ground state's moments on neptunium are the spins alone, without the orbital moments that spin–orbit coupling brings. The real moments on neptunium, and their order, may be quite different, or they may vanish.", "r²SCAN puts the filled 5f levels of neptunium too high and the empty ones too low, so the real gap may be much wider than r²SCAN's, as it was by 1.5 to 2 eV in our tests of three dioxides.", "r²SCAN+rVV10 can choose the wrong magnetic order, or give one to a crystal that really has none."], "caution": "Some of these results are doubtful; see the notes after them.", "values": {"refractive_index_at_long_wavelengths": 1.77, "electronic_permittivity": 3.14, "refractive_index_at_589_nm": 1.83, "refractive_index_at_589_nm_by_polarisation": {"at 26° from a": 1.8, "at 28° from c": 1.84, "along b": 1.86}, "birefringence_at_long_wavelengths": 0.045, "birefringence_at_589_nm": 0.066, "abbe_number": null, "onset_of_direct_absorption_at_1_per_μm_eV": 2.64, "onset_above_band_gap_eV": 0.29, "onset_of_direct_absorption_at_10_per_μm_eV": 4.69, "direct_absorption_at_589_nm_per_μm": 0, "efficiency_of_an_ideal_solar_cell_0.5_μm_thick_by_direct_absorption_percent": 8.5}, "structure": {"cell": {"a": 7.267, "b": 9.686, "c": 4.802, "beta": 91.48}, "sites": [["K", "2i", 0, 0.2465, 0], ["Sr", "1g", 0.5, 0, 0.5], ["Np", "1h", 0.5, 0.5, 0.5], ["Cl", "2m", 0.2623, 0, -0.0041], ["Cl", "2n", 0.2888, 0.5, 0.0063], ["Cl", "4o", 0.2769, 0.2782, 0.5096]], "relaxed_in": "r²SCAN+rVV10", "starting_structure": "a calculated one from the Alexandria database"}, "ground_state": {"method": "r²SCAN+rVV10", "program": "dft", "energy_above_hull_meV_per_atom": 64, "magnetic_order": "ferromagnetic", "kind_of_order_is_decided_in_this_method": false}, "notes_on_the_results": {"notes": ["Every transition is moved up by 1.22 eV, which makes the least direct gap 2.35 eV, as in HSE06. That is also its band gap.", "The transition across r²SCAN+rVV10's least direct gap, at the zone-boundary point k = (0, 0, 0.5), is forbidden or nearly so: its Kane energy 2|p|²/m is under 0.01 eV. No transition at that point up to 3.0 eV higher has a mean Kane energy of 1 eV.", "Some polarisation reaches 1 per μm at 2.61 eV, and at 2.79 eV all of them do, a spread of 0.18 eV. The first polarisation lies nearly perpendicular to the ab plane and the last at 13° from a, 85° apart.", "Up to 9 eV, the mean ε₂, smoothed by 0.1 eV, has peaks of 0.67 at 3.6 eV, 0.99 at 4.9 eV, 1.3 at 6.2 eV and 1.4 at 7.1 eV.", "The mean index rises by 0.0809 from 656 to 486 nm, for an Abbe number of 10.3, which doesn't count, since the crystal absorbs at or near those wavelengths.", "Sunlight (AM1.5G) offers 8.2 mA/cm² above the band gap of 2.35 eV, of which a film 500 nm thick on a mirror, with no reflection at its front, absorbs 4.5. With only the radiative loss of a perfect absorber with that gap, a film's efficiency would be 8.5%. That is as uncertain as the absorption near the edge.", "The shift exceeds the gap that it corrects, so the strength of the absorption near the edge is uncertain. Where that absorption is strong, the index is uncertain too, even at long wavelengths. In a magnet one shift for all transitions is crude, and those within an ion's own shell, which colour many such crystals, are missing. With Np, spin–orbit coupling could lower the edge by anything from almost nothing to about 1.2 eV, and no value from this spectrum is corrected for that. If p, d or f levels of Np form a band edge, spin–orbit coupling mixes them, which can brighten a weak or forbidden transition, though not one that parity forbids, and can shrink the spread between polarisations. r²SCAN+rVV10 misplaces the f levels of Np, so the transitions from or to them are unreliable.", "The remaining notes are on the crystal's structure and ground state.", "The crystal's relaxation moved far from the starting structure.", "The magnetic order is undecided, since the lowest states are too close to rank with confidence."]}, "run_times": {"this_property": ["HSE06 single point with band energies, 2 runs (12 atoms, 24 k-points, bands at 5 k-points, spin-polarised): 3.0 to 5.7 min each on 16 vCPUs (Intel Xeon).", "PBEsol+U single point, 2 runs (12 atoms, 12 k-points, spin-polarised): 31 to 35 s each on 4 vCPUs (Intel Xeon).", "PBEsol+U search for the lowest filling of the orbitals (12 atoms, 12 k-points, spin-polarised, light settings): 84 s on 4 vCPUs (Intel Xeon).", "r²SCAN+rVV10 single point with independent-particle optics, 2 runs (12 atoms, 120 k-points, spin-polarised): 2.4 min (1 k-point for the optics, 36 empty bands) and 9.4 min (78 empty bands, k·p interpolation between the k-points) on 16 vCPUs (Intel Xeon).", "Together these used 5.6 vCPU-hours."]}}